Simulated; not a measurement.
{"formula": "TiCo", "space_group": "Pm-3m", "property": "core-level shift in X-ray photoemission", "of": {"line": "Ti 2p", "reference": "titanium, in space group 194"}, "method": {"name": "r²SCAN without spin–orbit coupling, with a core electron lifted to the Fermi level on one atom in a supercell of 32 atoms, and the valence electrons relaxed (ΔSCF). Our own script subtracts the reference crystal's result", "program": "VASP 6.6.1", "known_error": "Our only tests on magnets were ten lines of Fe, Co, Ni, NiO, Co₃Sn₂S₂, CuBi₂O₄ and VN (to which r²SCAN gives moments), of which divalent Cu's lay 1.5 eV below the measured one, and the others from 0.7 below to 0.4 above, while in ionic oxides without moments most lines were about 1 eV too high."}, "notes": ["A positive shift is a higher binding energy than the reference's. The initial-state part is from the level's depth in the ground state, and the screening part is positive where the hole is screened less well than in the reference. Satellites, vibrations and surfaces are left out.", "The level's depth is from the crystal's own cell, and the screening part from two runs of the supercell with the same settings, with the hole and without. There the hole's atom is a species of its own, and the others may have softer PAW files.", "The reference was calculated at its measured structure.", "The remaining notes are on the crystal's structure and ground state.", "r²SCAN can give a metal moments that are too large, or that the real one lacks, and can choose the wrong order."], "values": {"binding_energy_from_the_fermi_level_eV": 453.57, "binding_energy_shift_eV": -0.23, "initial_state_part_eV": 0.27, "screening_part_eV": -0.5, "counted_from": "the Fermi level", "reference_counted_from": "the Fermi level"}, "structure": {"cell": {"a": 2.988}, "sites": [["Ti", "1a", 0, 0, 0], ["Co", "1b", 0.5, 0.5, 0.5]], "relaxed_in": "r²SCAN", "starting_structure": "a calculated one from the Materials Project"}, "ground_state": {"method": "r²SCAN", "program": "our DFT code", "energy_above_hull_meV_per_atom": 0, "magnetic_order": "ferromagnetic"}, "notes_on_the_results": {"notes": ["The spins were started in the crystal's ferromagnetic order. The reference, titanium, is calculated with no moments allowed, so any shift includes what the moments themselves do. The hole changes its atom's valence moment from 0.2 to 1.5 μB. A real line then has satellites, and this is the energy of its best screened part."]}, "run_times": {"this_property": ["VASP, r²SCAN ground state with its core levels, 2 runs (2 atoms): 37 s (6,776 k-points) and 50 s (8,788 k-points, spin-polarised) on 16 vCPUs (AMD EPYC).", "VASP, r²SCAN ΔSCF core-level binding energy from a ground state and a core-hole run, 2 runs (4×4×4 k-mesh): 8.3 min (36 atoms) and 42 min (32 atoms, spin-polarised) on 16 vCPUs (AMD EPYC).", "Together these used 14 vCPU-hours.", "Its runs, timed or not, include those on its reference."]}}